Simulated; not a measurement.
{"formula": "CaGa2O4", "space_group": "Pna2_1", "property": "point defect", "of": {"defect": "Ga on Ca's site", "site": ["Ca", "4a", 0.1796, 0.4933, 0.0482]}, "method": {"name": "r²SCAN supercell at one k-point, searched from several starting structures in PBEsol, corrected for its size, and set against HSE06's band edges", "program": "VASP 6.6.1, with our DFT code for the band edges and the permittivity, and pydefect 0.10.1 for the correction", "known_error": "This sort of defect wasn't checked systematically, but donors' levels deeper than 0.1 eV were 0.4 eV from measured ones on average, and anion vacancies' 0.6 eV; formation energies were 0.5 eV off for Schottky and Frenkel pairs, nearly all in halides, and a like calculation of neutral oxygen vacancies was 0.8 eV off."}, "notes": ["Charges from +1 to −1 were calculated, in a supercell of 112 atoms whose images lie 12.0 Å apart. There, at one mean-value k-point, away from Γ, VASP relaxed twelve defect structures with PBEsol, and then, with r²SCAN, the best at each charge that the defect held. A relaxation stops, often at its first step in the second functional, once it is predicted to gain under 4 meV more in the first or 8 meV in the second, and that gain is counted. One that runs out of steps may have up to 50 meV left. The size correction (after Kumagai and Oba) uses a static permittivity of 10.7 to 12.6 by axis. Of two sites it is on the one that is lowest at a charge of +1, by 0.87 eV in PBEsol. Its other charges were started only there, and on another site its levels may differ.", "The remaining notes are on the crystal's structure and ground state.", "The gap in r²SCAN is typically 20 to 30% too narrow, by our tests."], "caution": "Some of these results are doubtful; see the notes after them.", "values": {"host_band_gap_eV": 4.87, "stable_charges": null, "transition_levels": [{"charges": "+1/0", "above_valence_band_eV": null, "below_conduction_band_eV": null}, {"charges": "0/-1", "above_valence_band_eV": null, "below_conduction_band_eV": null}], "formation_energy_with_fermi_level_at_valence_band_top_eV": {"+1": -2.22, "0": null, "-1": 6.43}, "formation_energy_with_fermi_level_in_mid_gap_eV": 0.21, "growth_for_these_energies": {"favours_the_defect": "most", "chemical_potentials_from_elements_at_0_K_eV": {"Ga": -0.16, "Ca": -3.38}, "in_equilibrium_with": ["solid CaGa₄O₇ from the Materials Project", "solid GaO from our own calculations"]}, "opposite_growth": {"chemical_potentials_from_elements_at_0_K_eV": {"Ga": -3.61, "Ca": -5.59}, "in_equilibrium_with": ["O₂ gas at 1000 K and 1 bar", "solid Ca₃Ga₄O₉ from the Materials Project"], "adds_to_formation_energy_eV": 1.24}, "unpaired_electrons": {"+1": 0, "0": 1, "-1": 0}}, "structure": {"cell": {"a": 10.329, "b": 7.727, "c": 9.133}, "sites": [["Ca", "4a", 0.1144, 0.0027, 0], ["Ca", "4a", 0.1796, 0.4933, 0.0482], ["Ga", "4a", 0.094, 0.6853, 0.6717], ["Ga", "4a", 0.1166, 0.2838, 0.6729], ["Ga", "4a", 0.129, 0.6917, 0.3448], ["Ga", "4a", 0.1517, 0.2399, 0.3458], ["O", "4a", 0.0314, 0.4764, 0.6081], ["O", "4a", 0.0423, 0.2404, 0.8529], ["O", "4a", 0.047, 0.1729, 0.1944], ["O", "4a", 0.0921, 0.1338, 0.5157], ["O", "4a", 0.1798, 0.6578, 0.8443], ["O", "4a", 0.1974, 0.4706, 0.3193], ["O", "4a", 0.2058, 0.7455, 0.5223], ["O", "4a", 0.2037, 0.7946, 0.1789]], "relaxed_in": "r²SCAN", "starting_structure": "a measured one from the Crystallography Open Database"}, "ground_state": {"method": "r²SCAN", "program": "our DFT code", "energy_above_hull_meV_per_atom": 0, "magnetic_order": "none"}, "notes_on_the_results": {"notes": ["Aligned by the mean electrostatic potential, HSE06's valence-band top lies 0.78 eV below r²SCAN's, and its conduction-band bottom 0.34 eV above r²SCAN's, whose gap is 3.75 eV with the supercell's settings. Unless it is said below, a deep level stays put while those edges move, so its depth changes by that edge's shift.", "The charges' crossing (+1/−1) lies 4.33 eV above the valence-band top.", "At a charge of +1, it has 6 O at 1.99 to 2.32 Å, where Ca had 6 O at 2.26 to 2.63 Å, and lies 0.4 Å off the site. At a charge of −1, it has 3 O at 2.15 to 2.31 Å, where Ca had 6 O at 2.26 to 2.63 Å (of which 3 O are now 2.90 to 2.97 Å away). At a charge of 0 the defect has the localised electron. 43% of its orbital is on one Ga, with 25% in all on three O nearby. The Ga's 6 bonds to O, of 1.99 to 2.32 Å, lengthen by between 0.01 and 0.55 Å. The Ga moves 0.37 Å relative to those neighbours.", "The following capture's numbers are only for information, and aren't settled, since the energy of one of its two charges isn't. At a charge of 0 the defect can capture a hole from the valence-band top, which frees 4.11 eV. The atoms then move, by 5.2 amu^½ Å in mass-weighted distance, and give 1.62 eV to phonons, so the emission peaks at 2.48 eV. Of that relaxation, 0.38 eV is the correction for the cell's size, mostly for the ions' polarisation beyond it. The motion and its forces are only those within the cell. By the forces that set off that motion, the phonons' mean energy is 51 meV, and so the Huang–Rhys factor is 32. That makes the band 0.68 eV wide at half its height in the cold, and 0.78 eV at 300 K. The two states' parabolas cross 0.95 eV up, which is the classical barrier to capture without light. Any error in HSE06's gap passes into these energies.", "At a charge of 0 the electron is loosely trapped. In our tests such ones came out up to 1.1 eV deeper than in HSE06, so that charge's energy and levels aren't settled. A separate search, for the crystal's doping limits, found this defect lower, with a formation energy at the valence-band top of 6.08 eV at a charge of −1, though perhaps on another site. So a stable charge or a level may be missing or wrong here.", "These numbers aren't settled, and are only for information. The charges that came out stable are +1, 0 and −1. With the Fermi level at the valence-band top, the formation energy came out at 1.88 eV at a charge of 0. A localised carrier's energy is from an orbital of the distorted cell without it, and moves with its band edge from r²SCAN to HSE06. Counted from the valence-band top, the runs put the level (+1/0) at 4.11 eV and the level (0/−1) at 4.55 eV.", "O₂ is taken as no richer than at 1000 K and 1 bar, and all else is at 0 K. With the Fermi level less than 2.22 eV above the valence-band top its energy is below zero, so it would form until it had pushed the Fermi level back.", "Only the nearest neighbours are listed, so longer bonds may be left out. HSE06 often makes so wide a gap too narrow, by a few tenths of an eV or, in the widest, by over 2 eV, so levels may lie further from one edge or both than is given, and one just inside the true gap may be missed. The edges' error also passes into the formation energies of charged states, and of those with a shallow or localised carrier."]}, "run_times": {"this_property": ["Our DFT code, r²SCAN single point (56 atoms, 3×3×3 k-mesh): 32 s on 4 vCPUs (AMD EPYC 9R05).", "Our DFT code, HSE06 single point (56 atoms, 8 k-points): 94 s on 32 vCPUs (AMD EPYC).", "Our DFT code, r²SCAN single point with band energies (56 atoms, 36 k-points, bands at 4 k-points): 30 s on 16 vCPUs (Intel Xeon).", "Our DFT code, r²SCAN DFPT Γ-point phonons, permittivity and Born charges with their ground state (56 atoms, 3×3×3 k-mesh, further k-points of its own for the field's response): 15 min on 16 vCPUs (Intel Xeon).", "pydefect, finite-size charge corrections, 14 runs: 2 to 6 s each on 4 vCPUs, summing to 38 s.", "Its runs, timed or not, include those on the perfect crystal, and any on an element, but not those behind its hull of competing phases."]}}